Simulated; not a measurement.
{"formula": "NaAgF4", "space_group": "I4/mcm", "property": "lattice thermal conductivity", "of": {"temperature_K": 300}, "method": {"name": "the phonons' Boltzmann equation with three-phonon, four-phonon and isotope scattering, and wave-like tunnelling between branches, on forces from r²SCAN", "program": "The DFT code, phono3py 4.13 and FourPhonon 1.3, with our own scripts for the force constants", "known_error": "In our test of r²SCAN near 300 K on 7 crystals with such strongly damped phonons, it was typically a factor of 1.4 from the measured value, and mostly too low."}, "notes": ["The conductivity is a mean over directions, for the perfect lattice as it is at 0 K, whether or not that survives to this temperature.", "The force constants were fitted to the forces in 76 randomly displaced supercells, with Born charges found by perturbation theory with r²SCAN.", "The strongest bonds set the cubic forces' share, which says little of a loosely held atom.", "The carriers' medians are weighted by the heat that each mode carries, and that of the free path needn't be the product of the other two. These medians follow whichever modes still carry the heat, so more scattering can raise them.", "Branches are counted from the lowest at each wavevector.", "The phonons' mesh has 810 wavevectors, and a listed mode's share of the heat is that of all its equivalent wavevectors together. The modes nearest Γ also stand for the longer waves that the mesh misses, so their shares, and those of the lowest frequencies, depend on the mesh. The four-phonon rates are sampled at random, so the lifetime and share of a mode that is scattered mostly that way can be far off.", "Tunnelling between branches is in the conductivity, and is left out of the shares of the heat and of the medians.", "Wavevectors q are in the reciprocal axes of the conventional cell.", "The remaining notes are on the crystal's structure and ground state.", "In our tests on oxides and fluorides of Cu or Ag that is beyond divalent, the gap in r²SCAN was typically 45 to 65% narrower than HSE06's, which may itself be too wide."], "caution": "Some of these results are doubtful; see the notes after them.", "values": {"conductivity_W_per_m_K": 1.7, "conductivity_by_axis_W_per_m_K": {"a": 1.8, "b": 1.8, "c": 1.7}, "isotopically_pure_conductivity_W_per_m_K": 1.7, "conductivity_in_100_nm_grains_W_per_m_K": 1.5, "conductivity_by_axis_within_one_100_nm_grain_W_per_m_K": {"a": 1.5, "b": 1.5, "c": 1.4}, "frequency_below_which_heat_is_carried_in_100_nm_grains_cm-1": {"50%": 56, "90%": 193}, "percent_of_heat_by_the_lowest_three_branches_in_100_nm_grains": 69, "lattice_thermal_diffusivity_mm2_per_s": 0.64, "isochoric_heat_capacity_MJ_per_m3_K": 2.7, "heat_carriers": {"median_free_path_nm": 9.7, "median_speed_km_per_s": 2.1, "median_lifetime_ps": 4.4, "percent_of_heat_capacity_that_carries_half_the_heat": 1.1}, "frequency_below_which_heat_is_carried_cm-1": {"50%": 50, "90%": 166}, "percent_of_heat_by_frequency_cm-1": {"0 to 25": 15, "25 to 50": 34, "50 to 75": 26, "75 to 100": 8, "100 to 125": 3, "125 to 150": 3, "150 to 175": 2, "175 to 200": 1, "200 to 225": 1, "225 to 250": 2, "over 250": 4}, "percent_of_heat_by_branch": {"1": 23, "2": 28, "3": 23, "4": 6, "5": 2, "6": 2, "7 to 36": 17}, "modes_that_carry_the_most_heat": [{"branch": 3, "at": "q = (1/9, 0, 0)", "equivalent_wavevectors": 4, "frequency_cm-1": 26, "speed_km_per_s": 3.8, "lifetime_ps": 19, "percent_of_heat": 4.6}, {"branch": 1, "at": "q = (1/9, 0, 1/5)", "equivalent_wavevectors": 8, "frequency_cm-1": 21, "speed_km_per_s": 2.2, "lifetime_ps": 31, "percent_of_heat": 4.4}, {"branch": 3, "at": "q = (0, 0, 1/5)", "equivalent_wavevectors": 2, "frequency_cm-1": 27, "speed_km_per_s": 4.1, "lifetime_ps": 27, "percent_of_heat": 3.5}, {"branch": 2, "at": "q = (1/9, 0, 0)", "equivalent_wavevectors": 4, "frequency_cm-1": 18, "speed_km_per_s": 2.6, "lifetime_ps": 27, "percent_of_heat": 3.2}, {"branch": 3, "at": "q = (1/9, 0, 1/5)", "equivalent_wavevectors": 8, "frequency_cm-1": 37, "speed_km_per_s": 3.7, "lifetime_ps": 7.1, "percent_of_heat": 2.8}, {"branch": 2, "at": "q = (1/9, 1/9, 1/5)", "equivalent_wavevectors": 8, "frequency_cm-1": 27, "speed_km_per_s": 2.3, "lifetime_ps": 19, "percent_of_heat": 2.6}, {"branch": 3, "at": "q = (1/9, 1/9, 0)", "equivalent_wavevectors": 4, "frequency_cm-1": 39, "speed_km_per_s": 4.0, "lifetime_ps": 9.6, "percent_of_heat": 2.1}, {"branch": 1, "at": "q = (1/9, 0, 0)", "equivalent_wavevectors": 4, "frequency_cm-1": 15, "speed_km_per_s": 2.2, "lifetime_ps": 20, "percent_of_heat": 1.7}], "heat_capacity_weighted_anharmonic_linewidth_percent_of_frequency": 5.0, "cubic_forces_at_classical_thermal_displacements_percent_of_harmonic": 20, "four_phonon_percent_of_heat_carrying_phonons_scattering": 17, "tunnelling_percent_of_conductivity": 17}, "structure": {"cell": {"a": 5.498, "c": 10.462}, "sites": [["Na", "4a", 0, 0, 0.25], ["Ag", "4d", 0, 0.5, 0], ["F", "16l", 0.1791, 0.6791, 0.1273]], "relaxed_in": "r²SCAN", "starting_structure": "a measured one from the Crystallography Open Database"}, "ground_state": {"method": "r²SCAN", "program": "dft", "energy_above_hull_meV_per_atom": 0, "magnetic_order": "none"}, "notes_on_the_results": {"notes": ["The conductivity would be 21% higher without four-phonon scattering, and unchanged in the relaxation-time approximation.", "Our own correction for the longest sound waves, which phono3py's mesh samples poorly, gives 10% of the conductivity.", "The grains' walls are taken to scatter every phonon. The conductivity in grains includes 0.29 W/(m K) of tunnelling, which was calculated again with the walls' scattering added to the modes' widths. The values by axis within one grain include tunnelling.", "Tunnelling isn't calculated again for the mean values without four-phonon scattering and with one isotope of each element, but is held at 0.29 W/(m K).", "By the fitted force constants, the lowest optical mode at Γ is 64 cm⁻¹, moving the atoms mostly along c, with 60% of its kinetic energy on Ag and 40% on F; and the lowest mode of the waves that double the cell, at the zone-boundary point q = (0, 0, 1), is 57 cm⁻¹, with 88% of its kinetic energy on F and 12% on Na. A mode can be low because its atoms are heavy, so these shares needn't show which atom is held most loosely.", "At 300 K its phonons are strongly damped. Heat then also shifts their frequencies, which is left out, and can change the value by a third or more.", "A separate calculation of its harmonic spectrum, by frozen waves, found no imaginary mode at its own wavevectors."]}, "run_times": {"this_property": ["Drawing of randomly displaced supercells: 1 s on 4 vCPUs (AMD EPYC).", "r²SCAN single point, 74 runs: from 8 s (48 atoms, 12 k-points) to 24 s (60 atoms, 24 k-points) on 16 vCPUs, summing to 14 min.", "r²SCAN single point, 6 runs: from 14 s (36 atoms, 12 k-points) to 24 s (48 atoms, 9 k-points) on 4 vCPUs (AMD EPYC), summing to 1.9 min.", "r²SCAN DFPT permittivity and Born charges with their ground state (12 atoms, 5×5×5 k-mesh, further k-points of its own for the field's response): 10 s on 16 vCPUs (AMD EPYC).", "phono3py and FourPhonon, phonon Boltzmann transport with three-phonon scattering and randomly sampled four-phonon processes, after a fit of force constants to given forces (12 atoms, 810 three-phonon q-points): 3.2 min on 16 vCPUs (AMD EPYC).", "Together these used 4.9 vCPU-hours."]}}